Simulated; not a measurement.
{"material": "amorphous SiO₂/largely crystalline HfO₂ with an oxide layer of 50% B and 50% Ca", "family": "dipole layers between amorphous silica and largely crystalline hafnia", "design": {"dopant": "Ca", "codopant": "B", "share": 50}, "added_cations_1e14_per_cm2": {"B": 3.63, "Ca": 3.63}, "method": "Learned potentials made this structure. NEP89 quenched the two films, and PET-MAD relaxed them, and then, with every mass set to 25 u, melted the middle of the stack at 5000 K, held it at 3200 K for 4.5 ps, cooled it to 1400 K in 9 ps and then to 100 K, and relaxed it. r²SCAN at 500 eV (PAW, Γ point, dipole correction) then relaxed it for up to 12 steps, towards 0.12 eV/Å. Atoms tagged 0 stayed where the potentials put them, and those tagged 2 moved as one body. The undoped stacks' and crystalline oxides' values were calculated beforehand in the DFT code, with the same PAW files. A threshold shift is the vacuum step of a blank, which is the same stack with a layer of HfO₂, less this stack's.", "check_against_measurements": "This method missed its check: for six elements, differences between mean shifts were 0.32 V off, where 0.25 was allowed and predicting no change gives 0.44. That supports a large change's direction, and not its size. The other quantities are unchecked. No measured shift was compared for B. No measured shift was compared for Ca.", "limits": "There is no silicon channel, gate metal or fixed charge, and the layer was put at the interface by hand. The potentials have no explicit long-range electrostatics. PET-MAD's energies favour large dipoles more than r²SCAN's do, so it probably exaggerates differences between layers. The slab's free faces can set its gap. The melt's height is fixed by an assumed volume for each oxide, which the added thickness mostly repeats.", "note": "This is one small glass. Its step scatters from glass to glass by 0.6 to 1.2 V, depending on the layer, so only the mean of many is a prediction. A state's shares are as the DFT code divides it among the atoms, and another division would give other shares.", "zero_of_the_shifts": "The blank only adds HfO₂ to HfO₂, which should shift nothing, yet its vacuum step lies 0.26 ± 0.05 V from that of the stack with no layer, for an unknown cause. So the zero of these shifts is unsure by about that much, and those from the blank were mostly more negative than the measured ones.", "threshold_shift_of_all_cells_V": {"mean": -0.657, "standard_error": 0.076, "cells": 128, "mean_from_the_stack_with_no_layer": -0.392}, "r2SCAN": {"vacuum_step_hafnia_less_silica_eV": -1.455, "slab_gap_eV": 4.104, "highest_filled_state_shares": {"O": 0.94, "Si": 0.04, "Hf": 0.0, "B": 0.01, "Ca": 0.02}, "lowest_empty_state_shares": {"O": 0.42, "Si": 0.0, "Hf": 0.58, "B": 0.0, "Ca": 0.0}, "threshold_shift_V": 0.365, "largest_force_left_eV_per_angstrom": 0.094, "dopants": {"B": {"effective_coordination_number": 2.96, "oxygen_bond_angstrom": 1.369, "share_of_its_oxygens_on_Si": 0.3, "share_of_its_oxygens_on_Hf": 0.3}, "Ca": {"effective_coordination_number": 4.24, "oxygen_bond_angstrom": 2.29, "share_of_its_oxygens_on_Si": 0.13, "share_of_its_oxygens_on_Hf": 0.67}}, "Si_O_Si_bridges": 45, "oxygens_on_one_Si": 6, "O_O_bonds": 0}, "structure_from_the_learned_potentials": {"cell_angstrom": [10.5, 10.5, 29.0], "elements": "O O O Si O O Si Si O O O O O O Si O O Si Si O O O Si O O Si Si Si Si O O O Si Si O O O O O O O O O Si O Si O O O O O O Si Si Si O Si O Si O Si O O Si O Si Si O O O O O O O Hf Hf O O O Hf O O O Hf O Hf Hf O O O O Hf O Hf O O Hf O Hf O Hf O O Hf O Hf O O O O O O Hf O O O O Hf Hf Hf O O O O O Hf O Hf O O O Hf Hf Hf O O Hf O Hf O O O O O O B O O O Ca O O Ca B O Ca Ca B O O B O", "tags": "010101000100110001111001111100000010100001110011001100111000000011110011212111122111122221111111211112222122122221112211222111121211211221221121111111111111111111", "positions_angstrom": [[1.491, 1.993, 8.913], [2.173, 4.31, 10.245], [9.067, 2.102, 5.407], [4.838, 9.255, 11.851], [9.126, 8.83, 7.565], [4.331, 5.46, 11.248], [10.117, 4.784, 8.289], [3.852, 3.66, 6.576], [1.049, 8.034, 7.632], [4.519, 8.668, 10.393], [8.272, 7.332, 5.564], [5.706, 0.946, 8.134], [7.016, 2.156, 9.848], [0.307, 10.143, 9.133], [5.2, 6.271, 7.191], [8.322, 10.027, 5.37], [3.523, 3.583, 8.136], [0.559, 1.045, 9.85], [1.292, 1.975, 12.53], [0.334, 3.25, 12.071], [9.045, 9.216, 11.713], [2.605, 4.09, 5.664], [10.39, 8.672, 8.567], [1.263, 0.88, 11.314], [8.249, 6.669, 11.599], [7.08, 2.289, 11.453], [7.649, 9.934, 11.456], [9.672, 3.357, 10.94], [1.323, 4.971, 6.038], [8.034, 4.657, 5.761], [4.728, 7.453, 6.185], [4.507, 6.543, 8.638], [7.152, 0.854, 8.885], [3.943, 8.838, 6.481], [2.496, 7.035, 10.084], [4.949, 4.838, 6.486], [9.925, 4.571, 9.886], [9.481, 3.463, 7.585], [6.614, 1.457, 5.688], [8.233, 0.871, 7.666], [0.058, 4.29, 5.299], [7.377, 10.084, 9.847], [2.893, 2.375, 12.718], [3.707, 7.8, 9.293], [1.112, 4.947, 7.666], [1.286, 8.006, 6.019], [9.698, 1.913, 10.155], [3.754, 2.17, 10.259], [4.82, 10.1, 6.054], [6.773, 6.34, 7.452], [8.167, 3.512, 11.66], [10.001, 7.722, 9.796], [9.26, 3.594, 5.968], [5.319, 1.043, 6.544], [2.7, 3.039, 9.385], [4.092, 8.391, 12.989], [4.157, 1.897, 11.782], [9.29, 6.03, 7.649], [9.034, 8.709, 5.94], [0.013, 8.662, 5.291], [8.076, 6.075, 6.568], [2.578, 8.879, 5.63], [1.52, 6.485, 5.541], [8.101, 0.973, 6.043], [6.431, 9.09, 12.103], [2.797, 5.654, 10.988], [9.452, 7.654, 11.34], [2.024, 5.801, 12.46], [3.565, 8.89, 8.06], [4.25, 2.17, 6.148], [4.439, 0.317, 11.996], [7.627, 0.926, 12.12], [6.935, 5.391, 23.003], [1.21, 3.56, 19.27], [4.223, 5.628, 23.103], [5.006, 8.846, 19.32], [9.339, 3.855, 15.519], [5.503, 9.983, 17.509], [0.172, 8.744, 17.719], [4.34, 1.725, 23.142], [8.247, 0.276, 23.145], [6.526, 4.346, 19.628], [5.865, 0.225, 19.791], [4.142, 5.094, 19.247], [8.881, 7.973, 15.714], [7.004, 7.318, 22.316], [1.441, 3.584, 21.534], [5.301, 7.341, 23.536], [0.021, 3.508, 23.122], [1.71, 3.261, 15.904], [1.75, 8.869, 15.787], [10.468, 2.236, 15.55], [2.439, 5.767, 20.018], [1.837, 9.953, 17.809], [8.388, 1.389, 20.77], [8.699, 1.449, 16.16], [9.597, 9.098, 22.938], [5.241, 6.774, 18.932], [7.945, 3.298, 16.857], [4.053, 3.012, 19.351], [9.867, 1.461, 19.164], [8.063, 8.076, 23.709], [8.35, 6.201, 21.172], [9.213, 5.128, 22.696], [5.73, 1.974, 21.709], [2.352, 2.899, 17.744], [2.754, 2.134, 22.061], [4.933, 5.415, 21.288], [3.448, 4.628, 17.436], [2.369, 5.04, 22.54], [3.018, 0.017, 23.302], [8.522, 9.031, 21.227], [6.425, 3.896, 21.554], [5.391, 6.481, 13.793], [3.492, 9.523, 20.946], [9.222, 6.408, 18.477], [10.296, 6.788, 23.182], [4.212, 8.954, 22.772], [0.193, 7.477, 16.068], [9.305, 8.44, 19.32], [4.67, 3.675, 23.617], [5.531, 0.035, 23.262], [8.058, 3.315, 22.601], [6.134, 8.82, 15.578], [0.476, 7.365, 19.981], [0.528, 5.599, 18.988], [8.908, 10.338, 18.678], [9.424, 1.82, 22.479], [3.54, 7.416, 15.012], [0.245, 0.37, 23.09], [7.121, 5.261, 16.971], [5.11, 1.501, 18.46], [6.867, 0.135, 21.637], [7.265, 6.052, 18.77], [3.272, 1.097, 17.727], [2.916, 7.368, 22.998], [1.726, 0.238, 21.569], [9.033, 3.154, 18.467], [1.333, 6.845, 21.791], [5.838, 8.789, 21.369], [0.361, 1.876, 21.022], [0.065, 5.064, 21.113], [0.875, 8.814, 21.905], [3.893, 9.666, 15.789], [0.243, 7.369, 12.27], [1.016, 6.561, 13.018], [1.026, 5.966, 17.108], [1.111, 0.045, 19.597], [7.331, 8.118, 18.855], [6.357, 5.621, 11.808], [5.61, 2.682, 12.073], [3.257, 8.775, 18.413], [7.903, 9.895, 16.651], [3.054, 8.642, 15.46], [0.674, 1.396, 17.394], [2.559, 5.245, 15.363], [7.08, 6.833, 15.243], [4.438, 7.404, 13.883], [0.65, 1.419, 13.882], [6.213, 2.322, 17.143], [5.19, 9.459, 16.25], [0.867, 6.505, 14.38]]}, "structure_after_r2SCAN": {"cell_angstrom": [10.5, 10.5, 29.0], "elements": "O O O Si O O Si Si O O O O O O Si O O Si Si O O O Si O O Si Si Si Si O O O Si Si O O O O O O O O O Si O Si O O O O O O Si Si Si O Si O Si O Si O O Si O Si Si O O O O O O O Hf Hf O O O Hf O O O Hf O Hf Hf O O O O Hf O Hf O O Hf O Hf O Hf O O Hf O Hf O O O O O O Hf O O O O Hf Hf Hf O O O O O Hf O Hf O O O Hf Hf Hf O O Hf O Hf O O O O O O B O O O Ca O O Ca B O Ca Ca B O O B O", "tags": "010101000100110001111001111100000010100001110011001100111000000011110011212111122111122221111111211112222122122221112211222111121211211221221121111111111111111111", "positions_angstrom": [[1.491, 1.993, 8.913], [2.24, 4.294, 10.256], [9.067, 2.102, 5.407], [4.929, 9.251, 11.826], [9.126, 8.83, 7.565], [4.441, 5.46, 11.198], [10.117, 4.784, 8.289], [3.852, 3.66, 6.576], [1.049, 8.034, 7.632], [4.577, 8.664, 10.377], [8.272, 7.332, 5.564], [5.706, 0.946, 8.134], [7.04, 2.16, 9.842], [0.317, 10.141, 9.126], [5.2, 6.271, 7.191], [8.322, 10.027, 5.37], [3.523, 3.583, 8.136], [0.575, 1.036, 9.853], [1.376, 1.969, 12.506], [0.394, 3.23, 12.063], [9.14, 9.263, 11.734], [2.605, 4.09, 5.664], [10.39, 8.672, 8.567], [1.3, 0.862, 11.305], [8.439, 6.698, 11.831], [7.129, 2.299, 11.444], [7.735, 9.951, 11.449], [9.725, 3.352, 10.945], [1.323, 4.971, 6.038], [8.034, 4.657, 5.761], [4.728, 7.453, 6.185], [4.507, 6.543, 8.638], [7.152, 0.854, 8.885], [3.943, 8.838, 6.481], [2.543, 7.028, 10.09], [4.949, 4.838, 6.486], [9.952, 4.571, 9.889], [9.481, 3.463, 7.585], [6.614, 1.457, 5.688], [8.233, 0.871, 7.666], [0.058, 4.29, 5.299], [7.436, 10.095, 9.846], [2.971, 2.373, 12.666], [3.732, 7.808, 9.293], [1.112, 4.947, 7.666], [1.286, 8.006, 6.019], [9.721, 1.907, 10.166], [3.797, 2.13, 10.217], [4.82, 10.1, 6.054], [6.773, 6.34, 7.452], [8.218, 3.518, 11.655], [10.012, 7.734, 9.821], [9.26, 3.594, 5.968], [5.319, 1.043, 6.544], [2.723, 3.016, 9.383], [4.244, 8.377, 12.992], [4.224, 1.885, 11.741], [9.29, 6.03, 7.649], [9.034, 8.709, 5.94], [0.013, 8.662, 5.291], [8.076, 6.075, 6.568], [2.578, 8.879, 5.63], [1.52, 6.485, 5.541], [8.101, 0.973, 6.043], [6.524, 9.077, 12.063], [2.897, 5.639, 10.964], [9.597, 7.699, 11.414], [2.149, 5.809, 12.429], [3.565, 8.89, 8.06], [4.25, 2.17, 6.148], [4.523, 0.308, 11.958], [7.678, 0.938, 12.117], [7.418, 5.602, 22.963], [1.652, 3.736, 19.218], [4.706, 5.84, 23.063], [5.509, 9.047, 19.273], [9.739, 3.998, 15.443], [5.993, 10.17, 17.422], [0.628, 8.956, 17.7], [4.823, 1.937, 23.102], [8.73, 0.488, 23.105], [6.977, 4.571, 19.57], [6.348, 0.436, 19.728], [4.62, 5.27, 19.193], [9.338, 8.149, 15.676], [7.488, 7.53, 22.277], [1.924, 3.796, 21.494], [5.785, 7.552, 23.496], [0.504, 3.72, 23.082], [2.119, 3.413, 15.861], [2.22, 9.09, 15.782], [10.866, 2.391, 15.562], [2.907, 5.898, 19.983], [2.3, 10.162, 17.789], [8.858, 1.613, 20.737], [9.126, 1.624, 16.259], [10.081, 9.31, 22.898], [5.696, 6.974, 18.878], [8.376, 3.506, 16.83], [4.507, 3.182, 19.274], [10.328, 1.682, 19.139], [8.547, 8.288, 23.67], [8.833, 6.412, 21.132], [9.696, 5.339, 22.657], [6.214, 2.186, 21.67], [2.801, 3.077, 17.701], [3.237, 2.346, 22.021], [5.417, 5.627, 21.248], [3.871, 4.818, 17.397], [2.852, 5.252, 22.5], [3.501, 0.229, 23.262], [9.006, 9.243, 21.188], [6.908, 4.108, 21.515], [5.68, 6.552, 13.768], [3.974, 9.73, 20.908], [9.682, 6.62, 18.454], [10.78, 6.999, 23.143], [4.696, 9.166, 22.732], [0.647, 7.698, 16.078], [9.781, 8.631, 19.312], [5.154, 3.887, 23.577], [6.014, 0.247, 23.223], [8.541, 3.527, 22.561], [6.615, 8.923, 15.532], [0.971, 7.551, 19.931], [0.97, 5.769, 18.965], [9.403, 10.531, 18.687], [9.908, 2.031, 22.44], [3.976, 7.552, 15.124], [0.729, 0.582, 23.05], [7.606, 5.495, 16.873], [5.559, 1.668, 18.372], [7.35, 0.347, 21.597], [7.712, 6.27, 18.672], [3.729, 1.28, 17.628], [3.4, 7.58, 22.958], [2.21, 0.45, 21.529], [9.496, 3.398, 18.431], [1.816, 7.057, 21.751], [6.321, 9.001, 21.329], [0.842, 2.088, 20.983], [0.537, 5.263, 21.074], [1.358, 9.026, 21.866], [4.397, 9.84, 15.688], [0.447, 7.482, 12.272], [1.265, 6.692, 13.005], [1.458, 6.153, 17.076], [1.587, 0.242, 19.573], [7.796, 8.341, 18.806], [6.475, 5.695, 11.764], [5.658, 2.678, 12.052], [3.756, 9.015, 18.365], [8.374, 10.023, 16.664], [3.518, 8.825, 15.474], [1.13, 1.581, 17.393], [2.93, 5.41, 15.369], [7.61, 6.99, 14.992], [4.73, 7.471, 13.918], [0.827, 1.431, 13.902], [6.609, 2.582, 17.082], [5.681, 9.606, 16.173], [1.273, 6.756, 14.37]]}, "run_times": ["melt and quench of 2 cells with the learned potential PET-MAD, 64 runs (162 atoms): 2,116 to 6,489 s each on 4 vCPUs (AMD EPYC, Intel Xeon).", "r²SCAN relaxation, 128 runs (162 atoms): 113 to 1,052 s each on 16 vCPUs (AMD EPYC, Intel Xeon).", "HSE06 single point, 4 runs (162 atoms): 430 to 796 s each on 16 vCPUs (AMD EPYC, Intel Xeon)."]}